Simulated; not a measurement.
{"formula": "BaHo2CoO5", "space_group": "Pnma", "property": "lattice thermal conductivity", "of": {"temperature_K": 300}, "method": {"name": "harmonic phonons by finite displacements in r²SCAN+U", "program": "Our DFT code for the forces and phonopy 4.13 for the interpolation, with our own scripts for the force constants and sums", "known_error": "In our tests of r²SCAN, 11 of 136 crystals with a measured structure had an imaginary mode, and in 7 crystals whose lowest mode was at 20i to 73i cm⁻¹, VASP's lay within 9 cm⁻¹ of it."}, "notes": ["Its magnetic state has less symmetry than its space group, as has any distortion that comes with it, which can split modes, and where it makes two kinds of one named point, the softer is listed.", "Our tests of these vibrations against measurement had no crystal with a partly filled 4f shell in the core.", "The remaining notes are on the crystal's structure and ground state.", "Ho is calculated as trivalent, with its 4f electrons held in the core, so their moment and levels are left out. Its PAW file is pslibrary's, regenerated with an added f projector that was set by agreement with VASP.", "In our tests on oxides, the gap in r²SCAN with a U missed measured ones by 0.5 eV on average, and was about as often too wide as too narrow.", "r²SCAN+U can choose the wrong magnetic order, or give one to a crystal that really has none."], "caution": "Some of these results are doubtful; see the notes after them.", "values": {"conductivity_W_per_m_K": null}, "structure": {"cell": {"a": 12.227, "b": 5.692, "c": 7.03}, "sites": [["Ba", "4c", 0.0992, 0.25, 0.0789], ["Ho", "4c", 0.2083, 0.25, 0.6211], ["Ho", "4c", 0.4256, 0.25, 0.9016], ["Co", "4c", 0.3468, 0.25, 0.307], ["O", "4c", 0.3977, 0.25, 0.577], ["O", "8d", 0.0654, 0.5029, 0.6665], ["O", "8d", 0.2247, 0.4991, 0.3618]], "relaxed_in": "r²SCAN+U (U = 2.3 eV on Co)", "starting_structure": "a measured one from the Crystallography Open Database"}, "ground_state": {"method": "r²SCAN+U", "program": "our DFT code", "energy_above_hull_meV_per_atom": 0, "magnetic_order_without_4f_moments": "antiferromagnetic"}, "notes_on_the_results": {"notes": ["No conductivity was calculated, since the Boltzmann equation needs every phonon to be real.", "There are imaginary modes at 5 of the 8 wavevectors that were calculated. The lowest calculated mode is 105i cm⁻¹ at Γ. It has 47% of its kinetic energy on O, 22% on Co and 21% on Ba. O moves furthest. So the crystal would distort at 0 K, unless zero-point motion prevents it. Heat can make such a structure stable, which harmonic phonons can't show.", "The remaining notes are on the crystal's structure and ground state.", "Learned potentials relaxed some other structures of this formula and put them higher, and DFT didn't calculate them, so one may still be lower."]}, "run_times": {"this_property": ["Our DFT code, r²SCAN+U single point, 248 runs (spin-polarised): from 92 s (72 atoms, 16 k-points) to 32 min (144 atoms, 8 k-points) on 16 vCPUs, summing to 43 h.", "Our DFT code, PBEsol+U single point, 3 runs (72 atoms, spin-polarised): from 4.9 min (16 k-points) to 9.6 min (48 k-points) on 16 vCPUs (Intel Xeon), summing to 21 min.", "Our DFT code, PBEsol+U search for the lowest filling of the orbitals (72 atoms, 4 k-points, spin-polarised, light settings): 5.9 min on 16 vCPUs (Intel Xeon).", "Our DFT code, PBEsol+U relaxation (72 atoms, 16 k-points, spin-polarised, 8 steps): 29 min on 16 vCPUs (Intel Xeon).", "Our DFT code, PBEsol+U single point with band energies (72 atoms, 48 k-points, bands at 55 k-points, spin-polarised): 6.6 min on 32 vCPUs (Intel Xeon).", "Our DFT code, PBEsol+U single point with band energies (72 atoms, 48 k-points, bands at 20 k-points, spin-polarised): 8.4 min on 16 vCPUs (Intel Xeon).", "Our DFT code, PBEsol+U DFPT permittivity and Born charges with their ground state (72 atoms, 16 k-points, 64-point k-mesh for the field's response in a reduced basis, spin-polarised): 52 min on 32 vCPUs (Intel Xeon).", "phonopy, phonon spectrum and thermal properties from given force constants (36 atoms): 11 s on 4 vCPUs (AMD EPYC).", "phonopy, phonon density of states from given force constants (36 atoms): 4 s on 4 vCPUs (AMD EPYC).", "Together these used 735 vCPU-hours."]}}